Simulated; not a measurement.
{"material": "Au(111) on Mo₂N(001) (anti-anatase structure)", "family": "metal films on conducting carbides and nitrides", "design": {"metal": "Au(111)", "substrate": "Mo2N(001)"}, "interface": "Au(111) on Mo₂N(001) (anti-anatase structure)", "metal_structure": "fcc", "model": "A clean film on a clean face, at 0 K. It is strained to a common cell with at least six of its atoms to a layer, and never to a smaller one or a multiple of that, even where the two lattices match, so it usually meets the face at many different sites. The work of adhesion is the work to part them, or twice the metal's surface energy if that is less. The contact angle follows from it by the Young–Dupré equation.", "method": "r²SCAN+rVV10 with PAW at 450 eV, in the DFT code. The learned potential PET-MAD searched for the face's reconstruction and the film's placing, and DFT relaxed the lowest that it found, with the ceramic's lower half held and the film's outer layers rigid. There is no dipole correction. Each material's crystal and surface energy, and an insulator's band edges, were calculated once beforehand, and aren't among this design's timed runs.", "check_against_measurements": {"summary": "The work of adhesion was compared with published wetting, mostly read at second hand (Samsonov 1980, Xiao 1996, Nicholas 1998, Frage 2002, and others). Nearly all is of liquid drops, whose works were divided by 0.78, the median ratio of the liquids' measured tensions to the calculated surface energies. Only six pairs on these crystals were scored, too few for a verdict. Changes between Ag, Cu, Co and Ni on TiN were 0.89 J/m² off, against 1.68 for predicting none. The one change of substrate was 2.7 J/m² off, against a single doubtful angle for Co on ZrN, so the least change is supported only for a change of metal. On TiN and TiC, Ag, Cu, Co and Sn came out 0.5 to 1.2 J/m² too high. Pairs that reacted in the laboratory or were disputed were left out, though some are allowed here, such as Co on TiC. The angle was not scored, and the height is unchecked. Those six are all on the rock salt structure. Two that were found later, Cu on Mo₂C and Ag on Ti₂SnC, were missed by 0.1 and 0.2 J/m². The second was calculated to wet fully, so its value is just twice silver's surface energy. The other structures are unchecked, as are films of Sb, Bi and compounds.", "properties": {"work of adhesion": {"bar": "missed, with an error in a change of 1.30 J/m² where at most 0.45 was allowed, on 4 independent changes where 8 were needed", "least_change_taken_as_resolved": "1.5 J/m²"}}}, "work_of_adhesion_J_per_m2": 2.45, "work_to_part_J_per_m2": 2.7, "work_to_part_before_sides_relax_J_per_m2": 3.06, "work_to_part_by_PET_MAD_J_per_m2": 1.94, "given_back_as_sides_relax_J_per_m2": {"film": 0.16, "ceramic": 0.21}, "contact_angle_degrees": 0, "metal_surface_energy_J_per_m2": 1.22, "ceramic_surface_energy_mean_of_both_faces_J_per_m2": 2.3, "first_layer_above_highest_ceramic_atom_angstrom": 2.33, "first_layer_to_nearest_ceramic_atom": {"Au–Mo": {"least_angstrom": 2.71, "mean_angstrom": 2.86, "film_atoms": 12, "film_atoms_near_the_least": 10, "near_means_within_angstrom": 0.35}, "Au–N": {"least_angstrom": 2.56, "mean_angstrom": 3.03, "film_atoms": 12, "film_atoms_near_the_least": 2, "near_means_within_angstrom": 0.35}}, "in_the_top_angstrom_of_a_cell_of_the_bare_face": "1 N and 2 Mo", "area_angstrom2": 90.2, "film_principal_strains": [0.036, -0.0031], "angle_as_laid_between_film_shortest_in_plane_bond_and_face_shortest_repeat_degrees": 14.0, "k_mesh": [4, 2, 1], "crystals": ["Mo₂N is indexed in I41/amd, with a = 4.248 Å, c = 7.903 Å, as DFT relaxed it. It started from the Crystallography Open Database's entry 1541975, which PET-MAD relaxed first."], "structure_relaxed_by_PET_MAD": {"cell_angstrom": [[4.248, 4.248, 0.0], [-8.495, 12.743, 0.0], [0.0, 0.0, 30.858]], "elements": ["Mo", "Mo", "Mo", "Mo", "Mo", "N", "N", "N", "N", "N", "Mo", "Mo", "Mo", "Mo", "Mo", "Mo", "Mo", "Mo", "Mo", "Mo", "N", "N", "N", "N", "N", "Mo", "Mo", "Mo", "Mo", "Mo", "Mo", "Mo", "Mo", "Mo", "Mo", "N", "N", "N", "N", "N", "Mo", "Mo", "Mo", "Mo", "Mo", "Mo", "Mo", "Mo", "Mo", "Mo", "N", "N", "N", "N", "N", "Mo", "Mo", "Mo", "Mo", "Mo", "Mo", "Mo", "Mo", "Mo", "Mo", "N", "N", "N", "N", "N", "Mo", "Mo", "Mo", "Mo", "Mo", "Mo", "Mo", "Mo", "Mo", "Mo", "N", "N", "N", "N", "N", "Mo", "Mo", "Mo", "Mo", "Mo", "Au", "Au", "Au", "Au", "Au", "Au", "Au", "Au", "Au", "Au", "Au", "Au", "Au", "Au", "Au", "Au", "Au", "Au", "Au", "Au", "Au", "Au", "Au", "Au", "Au", "Au", "Au", "Au", "Au", "Au", "Au", "Au", "Au", "Au", "Au", "Au", "Au", "Au", "Au", "Au", "Au", "Au", "Au", "Au", "Au", "Au", "Au", "Au"], "positions_angstrom": [[-4.236, 8.496, 5.77], [-4.236, 12.744, 5.77], [-8.483, 12.744, 5.77], [0.012, 4.249, 5.77], [0.012, 8.496, 5.77], [-4.248, 10.618, 5.5], [-4.248, 14.866, 5.5], [-0.001, 2.123, 5.5], [-0.001, 6.371, 5.5], [-0.001, 10.618, 5.5], [-2.124, 10.621, 5.861], [-6.372, 10.621, 5.861], [2.124, 2.125, 5.861], [2.124, 6.373, 5.861], [-2.124, 6.373, 5.861], [-2.12, 8.494, 7.546], [-2.12, 12.741, 7.546], [-6.368, 12.741, 7.546], [2.127, 4.246, 7.546], [-2.12, 4.246, 7.546], [-4.248, 8.495, 7.765], [-4.248, 12.742, 7.765], [4.247, 4.247, 7.765], [-0.001, 4.247, 7.765], [-0.001, 8.495, 7.765], [-4.254, 10.619, 7.66], [-4.254, 14.867, 7.66], [-0.006, 2.124, 7.66], [-0.006, 6.371, 7.66], [-0.006, 10.619, 7.66], [-2.124, 10.619, 9.612], [-6.372, 10.619, 9.612], [2.124, 2.124, 9.612], [2.124, 6.372, 9.612], [-2.124, 6.372, 9.612], [-2.124, 8.496, 9.722], [-2.124, 12.743, 9.722], [-6.372, 12.743, 9.722], [2.124, 4.248, 9.722], [-2.124, 4.248, 9.722], [-4.248, 8.496, 9.832], [-4.248, 12.743, 9.832], [0.0, 0.0, 9.832], [-0.0, 4.248, 9.832], [-0.0, 8.496, 9.832], [-4.244, 10.605, 11.497], [-4.245, 14.892, 11.494], [0.001, 2.1, 11.5], [0.0, 6.377, 11.5], [-4.246, 6.376, 11.511], [-2.129, 10.62, 11.722], [-6.375, 10.62, 11.697], [2.12, 2.127, 11.701], [2.119, 6.376, 11.704], [-2.126, 6.374, 11.721], [-2.127, 8.498, 11.784], [-2.111, 12.735, 11.77], [-6.394, 12.75, 11.771], [2.149, 4.251, 11.772], [-2.123, 4.261, 11.773], [-4.247, 8.495, 13.704], [-4.256, 12.745, 13.755], [4.239, 4.252, 13.641], [-0.015, 4.254, 13.75], [-0.018, 8.504, 13.727], [-4.236, 10.63, 13.568], [-4.255, 14.856, 13.564], [0.0, 2.137, 13.574], [-0.014, 6.371, 13.574], [-4.253, 6.372, 13.591], [-2.128, 10.595, 13.885], [-6.375, 10.623, 13.816], [2.131, 2.127, 13.838], [2.139, 6.377, 13.831], [-2.113, 6.397, 13.88], [-2.131, 8.512, 15.642], [-2.134, 12.833, 15.622], [-6.401, 12.738, 15.611], [2.124, 4.228, 15.635], [-2.13, 4.191, 15.624], [-4.273, 8.507, 15.737], [-4.267, 12.742, 15.829], [-8.519, 12.749, 15.664], [-0.027, 4.268, 15.818], [-0.008, 8.483, 15.772], [-4.388, 10.637, 15.639], [-4.174, 14.846, 15.625], [0.031, 2.162, 15.637], [0.167, 6.364, 15.648], [0.036, 10.616, 15.66], [-6.114, 18.896, 17.73], [-5.216, 15.865, 18.163], [-13.01, 25.824, 18.366], [-10.18, 25.035, 18.297], [-9.516, 22.3, 18.23], [-8.844, 19.417, 18.35], [-3.739, 20.79, 18.316], [-3.048, 18.036, 18.141], [-10.762, 27.798, 17.734], [-7.991, 27.234, 18.306], [-7.322, 24.376, 18.193], [-6.632, 21.643, 18.318], [-5.434, 20.309, 20.582], [-4.73, 17.543, 20.495], [-12.493, 27.497, 20.573], [-9.706, 26.754, 20.585], [-8.964, 23.903, 20.635], [-8.267, 21.068, 20.642], [-7.504, 18.232, 20.593], [-2.588, 19.635, 20.634], [-10.442, 29.546, 20.572], [-11.823, 24.625, 20.68], [-6.854, 26.006, 20.643], [-6.145, 23.179, 20.698], [-4.944, 21.988, 22.991], [-4.236, 19.156, 22.991], [-3.528, 16.324, 22.991], [-9.192, 28.36, 22.991], [-8.484, 25.528, 22.991], [-7.776, 22.696, 22.991], [-7.068, 19.864, 22.991], [-6.36, 17.032, 22.991], [-5.652, 14.2, 22.991], [-11.316, 26.236, 22.991], [-10.608, 23.404, 22.991], [-9.9, 20.572, 22.991], [-5.888, 18.684, 25.358], [-5.18, 15.852, 25.358], [-12.967, 25.764, 25.358], [-10.136, 25.056, 25.358], [-9.428, 22.224, 25.358], [-8.72, 19.392, 25.358], [-3.764, 20.808, 25.358], [-3.056, 17.976, 25.358], [-10.844, 27.888, 25.358], [-8.012, 27.18, 25.358], [-7.304, 24.348, 25.358], [-6.596, 21.516, 25.358]]}, "structure_relaxed_by_DFT": {"cell_angstrom": [[4.248, 4.248, 0.0], [-8.495, 12.743, 0.0], [0.0, 0.0, 30.858]], "elements": ["Mo", "Mo", "Mo", "Mo", "Mo", "N", "N", "N", "N", "N", "Mo", "Mo", "Mo", "Mo", "Mo", "Mo", "Mo", "Mo", "Mo", "Mo", "N", "N", "N", "N", "N", "Mo", "Mo", "Mo", "Mo", "Mo", "Mo", "Mo", "Mo", "Mo", "Mo", "N", "N", "N", "N", "N", "Mo", "Mo", "Mo", "Mo", "Mo", "Mo", "Mo", "Mo", "Mo", "Mo", "N", "N", "N", "N", "N", "Mo", "Mo", "Mo", "Mo", "Mo", "Mo", "Mo", "Mo", "Mo", "Mo", "N", "N", "N", "N", "N", "Mo", "Mo", "Mo", "Mo", "Mo", "Mo", "Mo", "Mo", "Mo", "Mo", "N", "N", "N", "N", "N", "Mo", "Mo", "Mo", "Mo", "Mo", "Au", "Au", "Au", "Au", "Au", "Au", "Au", "Au", "Au", "Au", "Au", "Au", "Au", "Au", "Au", "Au", "Au", "Au", "Au", "Au", "Au", "Au", "Au", "Au", "Au", "Au", "Au", "Au", "Au", "Au", "Au", "Au", "Au", "Au", "Au", "Au", "Au", "Au", "Au", "Au", "Au", "Au", "Au", "Au", "Au", "Au", "Au", "Au"], "positions_angstrom": [[-4.236, 8.496, 5.77], [-4.236, 12.744, 5.77], [-8.483, 12.744, 5.77], [0.012, 4.249, 5.77], [0.012, 8.496, 5.77], [-4.248, 10.618, 5.5], [-4.248, 14.866, 5.5], [-0.001, 2.123, 5.5], [-0.001, 6.371, 5.5], [-0.001, 10.618, 5.5], [-2.124, 10.621, 5.861], [-6.372, 10.621, 5.861], [2.124, 2.125, 5.861], [2.124, 6.373, 5.861], [-2.124, 6.373, 5.861], [-2.12, 8.494, 7.546], [-2.12, 12.741, 7.546], [-6.368, 12.741, 7.546], [2.127, 4.246, 7.546], [-2.12, 4.246, 7.546], [-4.248, 8.495, 7.765], [-4.248, 12.742, 7.765], [4.247, 4.247, 7.765], [-0.001, 4.247, 7.765], [-0.001, 8.495, 7.765], [-4.254, 10.619, 7.66], [-4.254, 14.867, 7.66], [-0.006, 2.124, 7.66], [-0.006, 6.371, 7.66], [-0.006, 10.619, 7.66], [-2.124, 10.619, 9.612], [-6.372, 10.619, 9.612], [2.124, 2.124, 9.612], [2.124, 6.372, 9.612], [-2.124, 6.372, 9.612], [-2.124, 8.496, 9.722], [-2.124, 12.743, 9.722], [-6.372, 12.743, 9.722], [2.124, 4.248, 9.722], [-2.124, 4.248, 9.722], [-4.248, 8.496, 9.832], [-4.248, 12.743, 9.832], [0.0, 0.0, 9.832], [0.0, 4.248, 9.832], [0.0, 8.496, 9.832], [-4.246, 10.606, 11.494], [-4.249, 14.887, 11.496], [0.002, 2.108, 11.498], [-0.002, 6.384, 11.494], [-4.248, 6.372, 11.5], [-2.123, 10.614, 11.733], [-6.368, 10.61, 11.72], [2.124, 2.121, 11.71], [2.12, 6.374, 11.721], [-2.125, 6.369, 11.734], [-2.123, 8.492, 11.782], [-2.116, 12.734, 11.786], [-6.389, 12.736, 11.781], [2.141, 4.251, 11.779], [-2.126, 4.251, 11.786], [-4.246, 8.479, 13.65], [-4.244, 12.74, 13.7], [4.25, 4.248, 13.58], [0.002, 4.248, 13.7], [-0.001, 8.506, 13.652], [-4.236, 10.617, 13.569], [-4.246, 14.859, 13.582], [0.004, 2.129, 13.586], [-0.008, 6.37, 13.568], [-4.245, 6.368, 13.587], [-2.126, 10.618, 13.882], [-6.375, 10.611, 13.84], [2.127, 2.12, 13.836], [2.132, 6.374, 13.844], [-2.114, 6.375, 13.882], [-2.121, 8.5, 15.611], [-2.108, 12.774, 15.573], [-6.404, 12.772, 15.574], [2.162, 4.215, 15.588], [-2.133, 4.209, 15.573], [-4.254, 8.525, 15.682], [-4.242, 12.734, 15.793], [-8.492, 12.74, 15.59], [-0.004, 4.26, 15.787], [0.012, 8.472, 15.686], [-4.329, 10.665, 15.64], [-4.258, 14.821, 15.647], [0.023, 2.164, 15.654], [0.095, 6.332, 15.641], [0.007, 10.623, 15.67], [-6.156, 18.875, 17.68], [-5.291, 15.896, 18.114], [-13.063, 25.873, 18.3], [-10.232, 25.102, 18.255], [-9.609, 22.36, 18.127], [-8.867, 19.426, 18.29], [-3.824, 20.802, 18.285], [-3.106, 18.045, 18.102], [-10.793, 27.828, 17.665], [-8.072, 27.273, 18.284], [-7.334, 24.346, 18.125], [-6.68, 21.604, 18.257], [-5.492, 20.309, 20.507], [-4.785, 17.554, 20.408], [-12.526, 27.512, 20.485], [-9.746, 26.752, 20.517], [-8.998, 23.899, 20.522], [-8.328, 21.082, 20.538], [-7.55, 18.236, 20.505], [-2.622, 19.625, 20.556], [-10.488, 29.533, 20.474], [-11.861, 24.629, 20.592], [-6.892, 25.988, 20.529], [-6.184, 23.168, 20.599], [-4.971, 21.968, 22.844], [-4.263, 19.136, 22.844], [-3.555, 16.305, 22.844], [-9.218, 28.34, 22.844], [-8.51, 25.508, 22.844], [-7.803, 22.676, 22.844], [-7.095, 19.844, 22.844], [-6.387, 17.013, 22.844], [-5.679, 14.181, 22.844], [-11.342, 26.216, 22.844], [-10.634, 23.384, 22.844], [-9.926, 20.552, 22.844], [-5.915, 18.665, 25.211], [-5.207, 15.833, 25.211], [-12.994, 25.744, 25.211], [-10.162, 25.036, 25.211], [-9.454, 22.204, 25.211], [-8.746, 19.372, 25.211], [-3.791, 20.788, 25.211], [-3.083, 17.957, 25.211], [-10.87, 27.868, 25.211], [-8.039, 27.16, 25.211], [-7.331, 24.328, 25.211], [-6.623, 21.496, 25.211]]}, "work_of_adhesion_is_capped": "The calculated work to part is larger than the metal's own work of cohesion, so the work of adhesion is the latter. The work to part is the interface's, and a margin of under about 0.1 J/m² doesn't settle which would break first.", "run_times": ["search of a film's placings with PET-MAD (138 atoms): 61 s on 16 vCPUs (Intel Xeon).", "r²SCAN+rVV10 relaxation of a slab, 5 runs (48 to 138 atoms): 75 to 2,752 s each on 16 vCPUs (AMD EPYC, Intel Xeon)."]}